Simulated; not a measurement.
{"formula": "LiN3", "space_group": "C2/m", "property": "point defect", "of": {"defect": "C on N's site", "site": ["N", "2d", 0, 0.5, 0.5]}, "method": {"name": "r²SCAN supercell at one k-point, searched from several starting structures in PBEsol, corrected for its size, and set against HSE06's band edges", "program": "VASP 6.6.1, with our DFT code for the band edges and the permittivity, and pydefect 0.10.1 for the correction", "known_error": "Twenty-four acceptors' levels were 0.26 eV from measured ones on average, and mostly too deep, and localised holes were up to 0.8 eV too deep; formation energies were 0.5 eV off for Schottky and Frenkel pairs, nearly all in halides, and a like calculation of neutral oxygen vacancies was 0.8 eV off."}, "notes": ["Charges from +1 to −1 were calculated, in a supercell of 72 atoms whose images lie 9.7 Å apart. There, at one mean-value k-point, away from Γ, VASP relaxed eleven defect structures with PBEsol, and then, with r²SCAN, the best at each charge that the defect held. A relaxation stops, often at its first step in the second functional, once it is predicted to gain under 4 meV more in the first or 8 meV in the second, and that gain is counted. One that runs out of steps may have up to 50 meV left. The size correction (after Kumagai and Oba) uses a static permittivity of 6.6 to 13.4 by axis. Of two sites it is on the one that is lowest at a charge of −1, by 2.81 eV in PBEsol. Its other charges were started only there, and on another site its levels may differ.", "The remaining notes are on the crystal's structure and ground state.", "r²SCAN makes azides too stable beside N₂. So an azide can seem stable though the real one would release energy by giving off N₂.", "The gap in r²SCAN is typically 20 to 30% too narrow, by our tests."], "caution": "Some of these results are doubtful; see the notes after them.", "values": {"host_band_gap_eV": 5.02, "stable_charges": [0, -1], "further_charges_may_be_stable": true, "transition_levels": [{"charges": "0/-1", "above_valence_band_eV": 2.34, "below_conduction_band_eV": 2.68, "kind": "hole localised at the defect"}], "formation_energy_with_fermi_level_at_valence_band_top_eV": {"0": 1.58, "-1": 3.92}, "formation_energy_with_fermi_level_in_mid_gap_eV": 1.41, "growth_for_these_energies": {"chemical_potentials_from_elements_at_0_K_eV": {"C": -2.15, "N": 0.0}, "in_equilibrium_with": ["the phases into which the crystal would decompose, in its place", "solid LiN₂ from our own calculations", "solid Li₂CN₂ from the Materials Project"]}, "unpaired_electrons": {"0": 1, "-1": 0}, "capture_of_a_carrier": {"charge_before": 0, "captures": "electron", "zero_phonon_line_eV": 2.68, "relaxation_energy_eV": 1.15, "mean_phonon_energy_meV": 57, "huang_rhys_factor": 20.4, "classical_barrier_to_nonradiative_capture_eV": 0.51, "emission_peak_if_radiative_eV": 1.53, "emission_width_at_300_K_eV": 0.67}}, "structure": {"cell": {"a": 5.541, "b": 3.296, "c": 4.849, "beta": 105.03}, "sites": [["Li", "2a", 0, 0, 0], ["N", "2d", 0, 0.5, 0.5], ["N", "4i", 0.3849, 0, 0.2605]], "relaxed_in": "r²SCAN", "starting_structure": "a calculated one from the Materials Project"}, "ground_state": {"method": "r²SCAN", "program": "our DFT code", "energy_above_hull_meV_per_atom": 52, "magnetic_order": "none"}, "notes_on_the_results": {"notes": ["Aligned by the mean electrostatic potential, HSE06's valence-band top lies 0.47 eV below r²SCAN's, and its conduction-band bottom 0.37 eV above r²SCAN's, whose gap is 4.17 eV with the supercell's settings. Unless it is said below, a deep level stays put while those edges move, so its depth changes by that edge's shift.", "At the level (0/−1) the hole is localised on and around one N (one with 1 C and 3 Li neighbours). Its energy is taken from the orbital that it empties, in the distorted cell with that orbital filled, since r²SCAN would spread it out, and moves with the valence-band top from r²SCAN to HSE06. It isn't known whether the defect can turn positive, since no starting structure put a second hole into the first one's distortion.", "At a charge of −1, it has 2 N at 1.23 Å, where N had 2 N at 1.17 Å. At a charge of 0 the defect has the localised hole. 44% of its orbital is on one N, with 43% on another N nearby. The first N's bond to C, of 1.23 Å, hardly changes, and its 3 bonds to Li, of 1.98 to 2.02 Å, lengthen by between 0.12 and 0.34 Å.", "By these energies the crystal can't form from N₂ at 1000 K and 1 bar (−1.03 eV for N), so, of the growths that its competing phases allow, the one that needs the least of that gas is taken, whether or not it is the best. These energies put the crystal 48 meV per atom above its competing phases of other formulas, so it is taken as level with them, which narrows the chemical potentials' range or fixes them.", "At a charge of 0 the defect can capture an electron from the conduction-band bottom, which frees 2.68 eV. The atoms then move, by 1.6 amu^½ Å in mass-weighted distance, and give 1.15 eV to phonons, so the emission peaks at 1.53 eV. Of that relaxation, 0.56 eV is the correction for the cell's size, mostly for the ions' polarisation beyond it. The motion and its forces are only those within the cell. By the forces that set off that motion, the phonons' mean energy is 57 meV, and so the Huang–Rhys factor is 20. That makes the band 0.60 eV wide at half its height in the cold, and 0.67 eV at 300 K. The two states' parabolas cross 0.51 eV up, which is the classical barrier to capture without light. Any error in HSE06's gap passes into these energies. Stiff modes rule the phonons' mean energy, so the Huang–Rhys factor is a lower bound. The electron is taken from its band's edge, though by this method it first traps itself in this crystal, by 1.41 eV, which would lower the zero-phonon line by as much. In our tests in GaN, this method's emission peaks were 0.15 to 0.9 eV too low.", "These further numbers aren't settled. A state at a charge of +1 isn't counted, since this method can't put a further, loosely held hole on the same footing as the trapped first one. If it is counted, then by r²SCAN's own states, at +1, 0 and −1, without the trapped one, (+1/0) lies 0.24 eV above the valence-band top.", "By this method a hole also traps itself in the perfect crystal, by 0.56 eV, so no more than the rest of its depth binds it to the defect.", "With the Fermi level less than 1.10 eV below the conduction-band bottom its energy is below zero, so it would form until it had pushed the Fermi level back.", "Only the nearest neighbours are listed, so longer bonds may be left out. HSE06 often makes so wide a gap too narrow, by a few tenths of an eV or, in the widest, by over 2 eV, so levels may lie further from one edge or both than is given, and one just inside the true gap may be missed. The edges' error also passes into the formation energies of charged states, and of those with a shallow or localised carrier."]}, "run_times": {"this_property": ["Our DFT code, r²SCAN single point (4 atoms, 196 k-points): 6 s on 4 vCPUs (Intel Xeon).", "Our DFT code, HSE06 single point with band energies (4 atoms, 147 k-points, bands at 6 k-points): 8 s on 16 vCPUs (Intel Xeon).", "Our DFT code, r²SCAN single point with band energies (4 atoms, 405 k-points, bands at 4 k-points): 9 s on 4 vCPUs (Intel Xeon).", "Our DFT code, r²SCAN DFPT Γ-point phonons, permittivity and Born charges with their ground state (4 atoms, 196 k-points, further k-points of its own for the field's response): 13 s on 4 vCPUs (AMD EPYC).", "pydefect, finite-size charge corrections, 20 runs: 2 to 6 s each on 4 vCPUs (Intel Xeon), summing to 54 s.", "Its runs, timed or not, include those on the perfect crystal, and any on an element, but not those behind its hull of competing phases."]}}